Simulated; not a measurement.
{"formula": "Ba3SrO4", "space_group": "Cmmm", "property": "Bader charges", "method": {"name": "r²SCAN, with Bader's analysis of the density", "program": "our DFT code", "known_error": "In our tests on over 100 crystals, our DFT code's and VASP's mean charges of an element differed by 0.01 e in the median, and by about 0.3 e at most, in perchlorates, where our DFT code's match a calculation with all the electrons."}, "notes": ["A Bader charge is not an oxidation state: in a salt it's usually smaller, and in an alloy it also counts how the atoms share the space.", "Our own script averages the atoms' charges, and gives any maximum of the density on a bond between two like atoms of a non-metal or metalloid to those atoms.", "The remaining notes are on the crystal's structure and ground state.", "The gap in r²SCAN is typically 20 to 30% too narrow, by our tests."], "structure": {"cell": {"a": 7.718, "b": 10.904, "c": 3.853}, "sites": [["Ba", "2a", 0, 0, 0], ["Ba", "4f", 0.25, 0.25, 0.5], ["Sr", "2b", 0.5, 0, 0], ["O", "4h", 0.2595, 0, 0.5], ["O", "4i", 0, 0.2559, 0]], "relaxed_in": "r²SCAN", "starting_structure": "a calculated one from the Alexandria database"}, "values": {"mean_charges_e": {"Ba": 1.47, "Sr": 1.56, "O": -1.49}, "mean_basin_volumes_Å3": {"Ba": 24.4, "Sr": 18.2, "O": 17.6}}, "ground_state": {"method": "r²SCAN", "program": "our DFT code", "energy_above_hull_meV_per_atom": 24, "magnetic_order": "none"}, "run_times": {"this_property": ["Our DFT code, r²SCAN single point with Bader charges (8 atoms, 240 k-points): 8 s on 4 vCPUs (AMD EPYC)."]}}